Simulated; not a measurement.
{"formula": "MgPd6Te", "space_group": "P4/mmm", "property": "electric field gradients and quadrupole couplings", "method": {"name": "r²SCAN", "program": "our DFT code", "known_error": "In our tests on 74 crystals, 83 quadrupole couplings of various elements lay typically 10% from the measured ones, and within 25% four times in five, though small ones can be far off."}, "notes": ["The gradients are for atoms at rest. Vzz is the tensor's principal value of largest size. A coupling is the size of eQVzz/h, for the isotope's tabulated quadrupole moment Q (Stone, IAEA, INDC(NDS)-0833, 2021). A site's number counts its element's sites in the structure's order.", "Spin–orbit coupling is left out, which can move the gradients at and beside Te. In our tests it moved some heavy elements' by next to nothing, and Bi's in Bi₂Se₃ by over half."], "caution": "Some of these results are doubtful; see the notes after them.", "structure": {"cell": {"a": 5.62, "c": 4.01}, "sites": [["Mg", "1a", 0, 0, 0], ["Pd", "2f", 0, 0.5, 0], ["Pd", "4k", 0.2457, 0.2457, 0.5], ["Te", "1c", 0.5, 0.5, 0]], "relaxed_in": "r²SCAN", "starting_structure": "a calculated one from the Alexandria database"}, "values": {"sites": {"Mg": {"Vzz_1e21_V_per_m2": -0.42, "asymmetry": 0.0, "Vzz_axis": "along c", "isotope": "25Mg", "quadrupole_coupling_size_MHz": 2.0, "highest_NQR_line_MHz": 0.601}, "Pd1": {"Vzz_1e21_V_per_m2": 8.8, "asymmetry": 0.66, "isotope": "105Pd", "quadrupole_coupling_size_MHz": 140, "highest_NQR_line_MHz": 39.3}, "Pd2": {"Vzz_1e21_V_per_m2": -6.12, "asymmetry": 0.02, "isotope": "105Pd", "quadrupole_coupling_size_MHz": 97.6, "highest_NQR_line_MHz": 29.3}, "Te": {"Vzz_1e21_V_per_m2": -1.04, "asymmetry": 0.0}}}, "ground_state": {"method": "r²SCAN", "program": "our DFT code", "energy_above_hull_meV_per_atom": 61, "magnetic_order": "none"}, "notes_on_the_results": {"notes": ["The gradient at Pd1 and Pd2 is what is left of large parts that cancel. In our repeats of gradients over 0.3 × 10²¹ V/m² that passed our other checks, our DFT code's and VASP's sizes differed by over a quarter at 3 of 36 sites of Pd and 12 of 55 of Pt.", "At Pd1, Pd2 and Te, a coarser mesh of k-points may change the gradient by up to a quarter, or by 0.04 × 10²¹ V/m² where it is small."]}, "run_times": {"this_property": ["Our DFT code, r²SCAN single point with electric field gradients (8 atoms, 3,146 k-points): 16 s on 16 vCPUs (AMD EPYC).", "Our DFT code, r²SCAN single point with electric field gradients (8 atoms, 1,408 k-points): 30 s on 4 vCPUs (AMD EPYC).", "Together these used 6.3 vCPU-minutes."]}}